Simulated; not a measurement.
{"formula": "SrLa3Rh4O12", "space_group": "Pm", "property": "magnetic moments under pressure", "method": {"name": "r²SCAN, from cells of slightly less and more volume with the shape and atoms relaxed, at 0 K", "program": "dft", "known_error": "In our tests of r²SCAN on three strongly magnetic metals, the net moment's fall with pressure was within 12% of the measured one in two of them, but three times too small in YFe₂, and in 29 crystals whose d ln m/d ln V was 1 or more, another meta-GGA found no magnetic order in half, and typically differed by a factor of two in the rest."}, "notes": ["The remaining notes are on the crystal's structure and ground state.", "Without a U, r²SCAN can turn an insulating oxide or halide with moments into a metal.", "r²SCAN can give a metal moments that are too large, or that the real one lacks, and can choose the wrong order."], "caution": "The crystal's structure or ground state is in some doubt; see the notes after the results.", "structure": {"cell": {"a": 5.529, "b": 7.868, "c": 5.715, "beta": 90}, "sites": [["Sr", "1a", 0.002, 0, -0.0019], ["La", "1a", 0.4745, 0, 0.4967], ["La", "1b", 0.502, 0.5, 0.6037], ["La", "1b", 0.9769, 0.5, 0.1054], ["Rh", "2c", 0.4887, 0.2486, 0.0513], ["Rh", "2c", 0.9902, 0.2484, 0.5531], ["O", "1a", 0.5731, 0, 0.0831], ["O", "1a", 0.8961, 0, 0.5712], ["O", "1b", 0.0776, 0.5, 0.5284], ["O", "1b", 0.4008, 0.5, 0.0269], ["O", "2c", 0.1899, 0.2085, 0.256], ["O", "2c", 0.2971, 0.2097, 0.7483], ["O", "2c", 0.691, 0.2979, 0.3467], ["O", "2c", 0.7853, 0.3001, 0.8451]], "relaxed_in": "r²SCAN", "starting_structure": "a guess, made by putting other elements into another crystal's structure, and relaxing or resizing it with learned potentials"}, "values": {"log_moment_slope_with_log_volume": 1.8, "hydrostatic_bulk_modulus_GPa": 187}, "ground_state": {"method": "r²SCAN", "program": "dft", "energy_above_hull_meV_per_atom": 0, "magnetic_order": "ferromagnetic", "kind_of_order_is_decided_in_this_method": false}, "notes_on_the_results": {"notes": ["With 2% less and more volume (steps of 0.02 in ln V), and the shape and atoms relaxed, in the same magnetic order, the pressure changes by +3.92 and −3.58 GPa, which is a bulk modulus of 187 GPa. Each 1% of volume changes a by 0.29%, b by 0.28% and c by 0.42%, and the angles too.", "The integral of the spin density's size, which is 0.05 μB per atom, changes by −4.26% when squeezed and by +2.93% when stretched, so d ln m/d ln V is 1.80. The net moment changes by −0.037 and +0.025 μB per formula unit.", "The remaining notes are on the crystal's structure and ground state.", "The magnetic order is undecided, since the lowest states are too close to rank with confidence.", "The ground state's Fermi level lies about 0.3 eV below a gap of about 0.6 eV, with 1 hole between them for every 20 atoms."]}, "run_times": {"this_property": ["r²SCAN relaxation in a fixed cell, 7 runs (20 atoms, 350 k-points, spin-polarised): from 67 s (2 steps) to 5.7 min (4 steps) on 16 vCPUs, summing to 21 min."]}}